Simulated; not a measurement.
{"formula": "Sr2Zn3InAl4", "space_group": "P-4m2", "property": "electric field gradients and quadrupole couplings", "method": {"name": "r²SCAN", "program": "dft", "known_error": "In our tests on 74 crystals, 83 quadrupole couplings of various elements lay typically 10% from the measured ones, and within 25% four times in five, though small ones can be far off."}, "notes": ["The gradients are for atoms at rest. Vzz is the tensor's principal value of largest size. A coupling is the size of eQVzz/h, for the isotope's tabulated quadrupole moment Q (Stone, IAEA, INDC(NDS)-0833, 2021). A site's number counts its element's sites in the structure's order.", "Spin–orbit coupling is left out, which can move the gradients at and beside In. In our tests it moved some heavy elements' by next to nothing, and Bi's in Bi₂Se₃ by over half."], "caution": "Some of these results are doubtful; see the notes after them.", "structure": {"cell": {"a": 4.347, "c": 11.406}, "sites": [["Sr", "2g", 0, 0.5, 0.2571], ["Zn", "1a", 0, 0, 0], ["Zn", "2g", 0, 0.5, 0.6314], ["In", "1b", 0.5, 0.5, 0], ["Al", "1c", 0.5, 0.5, 0.5], ["Al", "1d", 0, 0, 0.5], ["Al", "2g", 0, 0.5, 0.8553]], "relaxed_in": "r²SCAN", "starting_structure": "a calculated one from the Alexandria database"}, "values": {"sites": {"Sr": {"Vzz_1e21_V_per_m2": 2.64, "asymmetry": 0.32, "isotope": "87Sr", "quadrupole_coupling_size_MHz": 19.5, "highest_NQR_line_MHz": 3.22}, "Zn1": {"Vzz_1e21_V_per_m2": -3.37, "asymmetry": 0.0, "isotope": "67Zn", "quadrupole_coupling_size_MHz": 9.95, "highest_NQR_line_MHz": 2.99}, "Zn2": {"Vzz_1e21_V_per_m2": -1.59, "asymmetry": 0.12, "isotope": "67Zn", "quadrupole_coupling_size_MHz": 4.69, "highest_NQR_line_MHz": 1.4}, "In": {"Vzz_1e21_V_per_m2": -8.76, "asymmetry": 0.0, "isotope": "115In", "quadrupole_coupling_size_MHz": 164, "highest_NQR_line_MHz": 27.3}, "Al1": {"Vzz_1e21_V_per_m2": -1.61, "asymmetry": 0.0, "Vzz_axis": "along c", "isotope": "27Al", "quadrupole_coupling_size_MHz": 5.71, "highest_NQR_line_MHz": 1.71}, "Al2": {"Vzz_1e21_V_per_m2": -1.51, "asymmetry": 0.0, "Vzz_axis": "along c", "isotope": "27Al", "quadrupole_coupling_size_MHz": 5.37, "highest_NQR_line_MHz": 1.61}, "Al3": {"Vzz_1e21_V_per_m2": -1.11, "asymmetry": 0.3, "Vzz_axis": "along c (towards a neighbouring Zn)", "isotope": "27Al", "quadrupole_coupling_size_MHz": 3.95, "highest_NQR_line_MHz": 1.16}}}, "ground_state": {"method": "r²SCAN", "program": "dft", "energy_above_hull_meV_per_atom": 42, "magnetic_order": "none"}, "notes_on_the_results": {"notes": ["By Löwdin's projections, Al1's p orbital along the axis of Vzz holds 1.00 electrons, and the two across it 0.79 each on average; Al2's p orbital along the axis of Vzz holds 1.00 electrons, and the two across it 0.80 each on average; Al3's p orbital along the axis of Vzz holds 0.92 electrons, and the two across it 0.82 each on average. These counts move charge from anions to cations, so they compare only between sites with like neighbours, and to about 0.03 electron. In our tests such counts followed large changes of a gradient, but not always those of about 10%.", "At Sr, Zn1, Zn2 and In, a coarser mesh of k-points may change the gradient by up to a quarter, or by 0.04 × 10²¹ V/m² where it is small."]}, "run_times": {"this_property": ["r²SCAN single point with electric field gradients (10 atoms, 1,960 k-points): 25 s on 16 vCPUs (AMD EPYC).", "r²SCAN single point with electric field gradients (10 atoms, 864 k-points): 41 s on 4 vCPUs (AMD EPYC).", "r²SCAN single point (10 atoms, 384 k-points): 28 s on 4 vCPUs (AMD EPYC).", "Together these used 11 vCPU-minutes."]}}